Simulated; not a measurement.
{"material": "monolayer SnS₂ on Al(100)", "family": "contacts to monolayer semiconductors", "design": {"channel": "SnS2", "contact": "Al", "face": "(100)"}, "system": "monolayer SnS₂ on Al(100)", "channel": "SnS₂", "contact": "Al", "contact_structure": "fcc", "contact_face": "(100)", "method": "One unstrained sheet on a slab of the contact, relaxed in r²SCAN+rVV10 by our DFT code, with 0.1 eV of Gaussian smearing, from a structure that the learned potential PET-MAD had chosen and relaxed. The free sheet's HSE06 band edges, with spin–orbit shifts from r²SCAN in VASP, are placed by the electrostatic potential at the sheet's innermost atoms. The values are the cells' weighted mean.", "check_against_measurements": {"summary": "Against published spectra of 18 monolayers on clean conductors (such as those of Bruix et al.), hole barriers were 0.20 eV off (root mean square, and 0.64 at worst), and the change from one channel to another 0.13 eV off, while three monolayer transistors' electron barriers (Xing et al. and Liu et al.) were 0.16 to 0.63 eV under the calculated ones. The change from one contact to another is much less sure: in those spectra it was 0.23 eV off, no better than predicting no change (0.20), and in devices, mostly of thicker flakes that were calculated as one sheet, it was 0.34 eV off against 0.42, a gain that rests on one laboratory's series, with only 5 of 14 large calculated changes measured at half their size or more. One more measured contact gave no result, as its relaxation didn't settle. A later comparison, with one spectrum each of MoSSe, WSSe, PtTe₂, phosphorene, arsenene and PbI₂ (such as that of Sakano et al.), was worse: their hole barriers were 0.38 eV off (0.73 for phosphorene), and a change of channel 0.41 eV, against 0.73 for predicting none. Beyond those, only the dichalcogenides of Mo and W, PtSe₂, InSe and GaSe were compared. The other properties, the metallic compounds and most of the other contacts weren't.", "properties": {"electron barrier": {"bar": "missed, with an error of 0.23 eV in a change of contact in spectra, against 0.20 for predicting no change, though it met the bar in devices and, over all the spectra, for a change of channel", "least_change_taken_as_resolved": "0.45 eV"}, "hole barrier": {"bar": "missed, with an error of 0.23 eV in a change of contact in spectra, against 0.20 for predicting no change, though it met the bar in devices and, over all the spectra, for a change of channel", "least_change_taken_as_resolved": "0.45 eV"}}, "failed": {"a barrier's change between two contacts, against spectra": "an error in a change of 0.23 eV, against a bar of 0.40 and 0.20 for predicting no change, though it beat that against devices"}}, "limits": "This is an ideal, clean and static contact to an undoped sheet, unlike a metal that is evaporated straight onto one. The free sheet's edges are moved rigidly, which leaves out the contact's screening of the gap and the mixing of their states. Barriers read from transistors can be far lower. Only pure Fe, Co and Ni have spin, and no charge density wave is looked for. The sheet can shift one thin slab's work function by up to about 0.3 eV.", "caution": "Some of these results are doubtful; see the notes after them.", "definitions": "The electron barrier is the sheet's conduction edge less the Fermi level, and the hole barrier the Fermi level less its valence edge. The spacing is between the two facing planes of atoms. The work of separation parts the two without letting either relax.", "free_sheet": {"structure": "1T", "lattice_A": [3.655, 3.655], "ionisation_energy_eV": 7.399, "electron_affinity_eV": 4.935}, "values": {"electron_barrier_eV": 0.041, "hole_barrier_eV": 2.422, "work_function_of_slab_underside_eV": 4.363, "vacuum_level_change_on_adding_sheet_eV": 0.677, "rigid_work_of_separation_J_per_m2": 7.218, "spacing_between_outer_planes_A": 1.297}, "cells": [{"contact_thickness": "5 planes", "contact_strains": [0.0163, -0.016], "area_A2": 127.28, "weight": 0.5, "values": {"electron_barrier_eV": 0.054, "hole_barrier_eV": 2.41, "work_function_of_slab_underside_eV": 4.372, "vacuum_level_change_on_adding_sheet_eV": 0.691, "rigid_work_of_separation_J_per_m2": 7.088, "spacing_between_outer_planes_A": 1.344}, "largest_force_eV_per_A": 0.017, "structure_from_learned_potential": {"cell_A": [[-0.0, 6.331, 0.0], [-20.104, -3.165, 0.0], [0.0, 0.0, 28.796]], "symbols": ["Sn", "S", "S", "Sn", "S", "S", "Sn", "S", "S", "Sn", "S", "S", "Sn", "S", "S", "Sn", "S", "S", "Sn", "S", "S", "Sn", "S", "S", "Sn", "S", "S", "Sn", "S", "S", "Sn", "S", "S", "Al", "Al", "Al", "Al", "Al", "Al", "Al", "Al", "Al", "Al", "Al", "Al", "Al", "Al", "Al", "Al", "Al", "Al", "Al", "Al", "Al", "Al", "Al", "Al", "Al", "Al", "Al", "Al", "Al", "Al", "Al", "Al", "Al", "Al", "Al", "Al", "Al", "Al", "Al", "Al", "Al", "Al", "Al", "Al", "Al", "Al", "Al", "Al", "Al", "Al", "Al", "Al", "Al", "Al", "Al", "Al", "Al", "Al", "Al", "Al", "Al", "Al", "Al", "Al", "Al", "Al", "Al", "Al", "Al", "Al", "Al", "Al", "Al", "Al", "Al", "Al", "Al", "Al", "Al", "Al"], "positions_A": [[-18.417, 5.103, 20.075], [-18.518, 7.19, 21.619], [-16.73, 6.197, 16.401], [-14.828, 5.183, 20.2], [-14.893, 7.28, 21.693], [-13.377, 6.492, 16.688], [-16.65, 8.299, 20.148], [-16.695, 10.404, 21.634], [-15.063, 9.582, 16.538], [-11.244, 5.284, 20.264], [-11.19, 7.362, 21.796], [-9.703, 6.586, 16.912], [-13.016, 8.368, 20.283], [-13.045, 10.496, 21.731], [-11.702, 9.576, 16.938], [-7.702, 5.292, 19.926], [-7.439, 7.352, 21.458], [-5.128, 5.713, 16.686], [-9.459, 8.422, 20.233], [-9.306, 10.561, 21.628], [-8.011, 9.991, 16.902], [-3.704, 4.961, 19.885], [-3.928, 7.185, 21.063], [-1.682, 5.996, 16.816], [-5.878, 8.229, 19.628], [-5.697, 10.374, 21.055], [-3.384, 9.019, 16.496], [-0.26, 4.997, 20.255], [-0.249, 7.198, 21.506], [1.716, 6.006, 16.443], [-1.955, 8.359, 20.073], [-2.136, 10.33, 21.684], [-0.026, 9.198, 16.789], [-1.787, 3.928, 17.856], [-1.42, 2.614, 14.952], [-0.171, -0.032, 15.047], [-4.814, 3.961, 15.058], [-3.402, 0.441, 15.509], [-7.316, 2.746, 14.922], [-6.325, 0.24, 14.928], [-11.318, 4.042, 14.803], [-9.724, 2.391, 16.244], [-8.746, -1.02, 15.152], [-13.35, 2.194, 15.513], [-11.474, 0.214, 15.439], [-16.29, 1.865, 15.062], [-14.816, -1.038, 15.253], [-18.803, 0.69, 15.124], [-17.608, -1.902, 14.921], [-1.885, 0.692, 13.063], [-0.628, 4.452, 13.063], [-19.475, -1.286, 13.063], [-4.398, -0.495, 13.063], [-3.141, 3.264, 13.063], [-6.911, 4.649, 13.063], [-5.654, 2.077, 13.063], [-10.68, -0.297, 13.063], [-9.424, 3.462, 13.063], [-8.167, 0.89, 13.063], [-13.193, -1.484, 13.063], [-11.936, 2.275, 13.063], [-15.706, 3.66, 13.063], [-14.45, 1.088, 13.063], [-18.219, 2.473, 13.063], [-16.962, -0.099, 13.063], [-1.256, 2.572, 11.05], [0.0, 0.0, 11.05], [-18.847, 0.594, 11.05], [-3.769, 1.385, 11.05], [-2.513, 5.144, 11.05], [-6.282, 0.198, 11.05], [-5.026, 3.957, 11.05], [-10.052, 1.583, 11.05], [-8.795, -0.989, 11.05], [-7.539, 2.77, 11.05], [-12.565, 0.396, 11.05], [-11.308, 4.155, 11.05], [-15.078, -0.791, 11.05], [-13.821, 2.968, 11.05], [-17.591, -1.978, 11.05], [-16.334, 1.781, 11.05], [-0.628, 4.452, 9.028], [-19.475, -1.286, 9.028], [-18.219, 2.473, 9.028], [-3.141, 3.264, 9.028], [-1.885, 0.692, 9.028], [-5.654, 2.077, 9.028], [-4.398, -0.495, 9.028], [-9.424, 3.462, 9.028], [-8.167, 0.89, 9.028], [-6.911, 4.649, 9.028], [-11.936, 2.275, 9.028], [-10.68, -0.297, 9.028], [-14.45, 1.088, 9.028], [-13.193, -1.484, 9.028], [-16.962, -0.099, 9.028], [-15.706, 3.66, 9.028], [0.0, 0.0, 7.0], [-18.847, 0.594, 7.0], [-17.591, -1.978, 7.0], [-2.513, 5.144, 7.0], [-1.256, 2.572, 7.0], [-5.026, 3.957, 7.0], [-3.769, 1.385, 7.0], [-8.795, -0.989, 7.0], [-7.539, 2.77, 7.0], [-6.282, 0.198, 7.0], [-11.308, 4.155, 7.0], [-10.052, 1.583, 7.0], [-13.821, 2.968, 7.0], [-12.565, 0.396, 7.0], [-16.334, 1.781, 7.0], [-15.078, -0.791, 7.0]]}, "structure_after_dft": {"cell_A": [[-0.0, 6.331, 0.0], [-20.104, -3.165, 0.0], [0.0, 0.0, 28.796]], "symbols": ["Sn", "S", "S", "Sn", "S", "S", "Sn", "S", "S", "Sn", "S", "S", "Sn", "S", "S", "Sn", "S", "S", "Sn", "S", "S", "Sn", "S", "S", "Sn", "S", "S", "Sn", "S", "S", "Sn", "S", "S", "Al", "Al", "Al", "Al", "Al", "Al", "Al", "Al", "Al", "Al", "Al", "Al", "Al", "Al", "Al", "Al", "Al", "Al", "Al", "Al", "Al", "Al", "Al", "Al", "Al", "Al", "Al", "Al", "Al", "Al", "Al", "Al", "Al", "Al", "Al", "Al", "Al", "Al", "Al", "Al", "Al", "Al", "Al", "Al", "Al", "Al", "Al", "Al", "Al", "Al", "Al", "Al", "Al", "Al", "Al", "Al", "Al", "Al", "Al", "Al", "Al", "Al", "Al", "Al", "Al", "Al", "Al", "Al", "Al", "Al", "Al", "Al", "Al", "Al", "Al", "Al", "Al", "Al", "Al", "Al"], "positions_A": [[-18.316, 5.058, 19.795], [-18.408, 7.161, 21.337], [-16.82, 6.247, 16.469], [-14.683, 5.132, 20.064], [-14.823, 7.239, 21.543], [-13.505, 6.583, 16.688], [-16.512, 8.263, 19.9], [-16.615, 10.36, 21.401], [-15.138, 9.679, 16.553], [-11.156, 5.227, 20.231], [-11.107, 7.316, 21.743], [-9.86, 6.66, 16.838], [-12.908, 8.346, 20.207], [-12.969, 10.449, 21.695], [-11.731, 9.612, 16.854], [-7.658, 5.272, 19.849], [-7.371, 7.346, 21.352], [-5.112, 5.685, 16.732], [-9.404, 8.408, 20.152], [-9.215, 10.52, 21.598], [-8.211, 10.039, 16.824], [-3.655, 4.967, 19.804], [-3.892, 7.212, 20.936], [-1.693, 6.037, 16.808], [-5.849, 8.26, 19.49], [-5.644, 10.373, 20.985], [-3.428, 9.002, 16.499], [-0.217, 5.002, 20.077], [-0.131, 7.208, 21.317], [1.681, 6.05, 16.519], [-1.899, 8.4, 19.973], [-2.048, 10.359, 21.613], [-0.042, 9.202, 16.781], [-1.835, 3.941, 17.726], [-1.389, 2.575, 14.937], [-0.154, -0.042, 15.06], [-4.843, 3.961, 15.096], [-3.421, 0.439, 15.491], [-7.255, 2.744, 14.999], [-6.34, 0.255, 14.998], [-11.379, 4.134, 14.788], [-9.804, 2.367, 15.892], [-8.793, -0.954, 15.168], [-13.442, 2.313, 15.498], [-11.664, 0.294, 15.383], [-16.356, 1.886, 15.129], [-14.915, -0.934, 15.247], [-18.83, 0.673, 15.106], [-17.621, -1.905, 14.977], [-1.885, 0.692, 13.096], [-0.628, 4.452, 13.096], [-19.475, -1.286, 13.096], [-4.398, -0.495, 13.096], [-3.141, 3.264, 13.096], [-6.911, 4.649, 13.096], [-5.654, 2.077, 13.096], [-10.68, -0.297, 13.096], [-9.424, 3.462, 13.096], [-8.167, 0.89, 13.096], [-13.193, -1.484, 13.096], [-11.936, 2.275, 13.096], [-15.706, 3.66, 13.096], [-14.45, 1.088, 13.096], [-18.219, 2.473, 13.096], [-16.962, -0.099, 13.096], [-1.256, 2.572, 11.096], [0.0, 0.0, 11.096], [-18.847, 0.594, 11.096], [-3.769, 1.385, 11.096], [-2.513, 5.144, 11.096], [-6.282, 0.198, 11.096], [-5.026, 3.957, 11.096], [-10.052, 1.583, 11.096], [-8.795, -0.989, 11.096], [-7.539, 2.77, 11.096], [-12.565, 0.396, 11.096], [-11.308, 4.155, 11.096], [-15.078, -0.791, 11.096], [-13.821, 2.968, 11.096], [-17.591, -1.978, 11.096], [-16.334, 1.781, 11.096], [-0.628, 4.452, 9.089], [-19.475, -1.286, 9.089], [-18.219, 2.473, 9.089], [-3.141, 3.264, 9.089], [-1.885, 0.692, 9.089], [-5.654, 2.077, 9.089], [-4.398, -0.495, 9.089], [-9.424, 3.462, 9.089], [-8.167, 0.89, 9.089], [-6.911, 4.649, 9.089], [-11.936, 2.275, 9.089], [-10.68, -0.297, 9.089], [-14.45, 1.088, 9.089], [-13.193, -1.484, 9.089], [-16.962, -0.099, 9.089], [-15.706, 3.66, 9.089], [0.0, 0.0, 7.068], [-18.847, 0.594, 7.068], [-17.591, -1.978, 7.068], [-2.513, 5.144, 7.068], [-1.256, 2.572, 7.068], [-5.026, 3.957, 7.068], [-3.769, 1.385, 7.068], [-8.795, -0.989, 7.068], [-7.539, 2.77, 7.068], [-6.282, 0.198, 7.068], [-11.308, 4.155, 7.068], [-10.052, 1.583, 7.068], [-13.821, 2.968, 7.068], [-12.565, 0.396, 7.068], [-16.334, 1.781, 7.068], [-15.078, -0.791, 7.068]]}}, {"contact_thickness": "6 planes", "contact_strains": [0.0163, -0.016], "area_A2": 127.28, "weight": 0.5, "values": {"electron_barrier_eV": 0.029, "hole_barrier_eV": 2.434, "work_function_of_slab_underside_eV": 4.354, "vacuum_level_change_on_adding_sheet_eV": 0.663, "rigid_work_of_separation_J_per_m2": 7.348, "spacing_between_outer_planes_A": 1.249}, "largest_force_eV_per_A": 0.028, "structure_from_learned_potential": {"cell_A": [[-0.0, 6.331, 0.0], [-20.104, -3.165, 0.0], [0.0, 0.0, 30.712]], "symbols": ["Sn", "S", "S", "Sn", "S", "S", "Sn", "S", "S", "Sn", "S", "S", "Sn", "S", "S", "Sn", "S", "S", "Sn", "S", "S", "Sn", "S", "S", "Sn", "S", "S", "Sn", "S", "S", "Sn", "S", "S", "Al", "Al", "Al", "Al", "Al", "Al", "Al", "Al", "Al", "Al", "Al", "Al", "Al", "Al", "Al", "Al", "Al", "Al", "Al", "Al", "Al", "Al", "Al", "Al", "Al", "Al", "Al", "Al", "Al", "Al", "Al", "Al", "Al", "Al", "Al", "Al", "Al", "Al", "Al", "Al", "Al", "Al", "Al", "Al", "Al", "Al", "Al", "Al", "Al", "Al", "Al", "Al", "Al", "Al", "Al", "Al", "Al", "Al", "Al", "Al", "Al", "Al", "Al", "Al", "Al", "Al", "Al", "Al", "Al", "Al", "Al", "Al", "Al", "Al", "Al", "Al", "Al", "Al", "Al", "Al", "Al", "Al", "Al", "Al", "Al", "Al", "Al", "Al", "Al", "Al", "Al", "Al", "Al", "Al", "Al", "Al"], "positions_A": [[-18.467, 5.171, 22.056], [-18.54, 7.251, 23.611], [-16.698, 6.209, 18.378], [-14.852, 5.238, 22.16], [-14.895, 7.336, 23.657], [-13.342, 6.544, 18.666], [-16.68, 8.332, 22.113], [-16.72, 10.451, 23.578], [-15.065, 9.622, 18.5], [-11.26, 5.321, 22.219], [-11.171, 7.427, 23.712], [-9.723, 6.599, 18.938], [-13.048, 8.426, 22.231], [-13.057, 10.552, 23.69], [-11.786, 9.694, 19.01], [-7.716, 5.315, 21.921], [-7.499, 7.414, 23.399], [-5.15, 5.728, 18.68], [-9.47, 8.529, 22.209], [-9.338, 10.61, 23.632], [-7.943, 10.065, 18.892], [-3.747, 5.036, 21.875], [-3.951, 7.244, 23.103], [-1.692, 6.016, 18.836], [-5.848, 8.343, 21.664], [-5.72, 10.467, 23.127], [-3.398, 9.045, 18.492], [-0.277, 5.062, 22.235], [-0.284, 7.26, 23.5], [1.715, 5.986, 18.406], [-1.993, 8.416, 22.087], [-2.165, 10.407, 23.667], [-0.033, 9.197, 18.783], [-1.814, 3.928, 19.84], [-1.422, 2.568, 16.948], [-0.197, -0.057, 17.045], [-4.858, 3.95, 17.05], [-3.422, 0.439, 17.515], [-7.382, 2.724, 16.899], [-6.334, 0.25, 16.917], [-11.252, 4.006, 16.85], [-9.756, 2.484, 18.967], [-8.742, -0.987, 17.105], [-13.369, 2.213, 17.441], [-11.44, 0.257, 17.424], [-16.333, 1.893, 17.048], [-14.787, -0.993, 17.25], [-18.843, 0.662, 17.067], [-17.625, -1.88, 16.922], [-1.885, 0.692, 15.057], [-0.628, 4.452, 15.057], [-19.475, -1.286, 15.057], [-4.398, -0.495, 15.057], [-3.141, 3.264, 15.057], [-6.911, 4.649, 15.057], [-5.654, 2.077, 15.057], [-10.68, -0.297, 15.057], [-9.424, 3.462, 15.057], [-8.167, 0.89, 15.057], [-13.193, -1.484, 15.057], [-11.936, 2.275, 15.057], [-15.706, 3.66, 15.057], [-14.45, 1.088, 15.057], [-18.219, 2.473, 15.057], [-16.962, -0.099, 15.057], [-1.256, 2.572, 13.06], [0.0, 0.0, 13.06], [-18.847, 0.594, 13.06], [-3.769, 1.385, 13.06], [-2.513, 5.144, 13.06], [-6.282, 0.198, 13.06], [-5.026, 3.957, 13.06], [-10.052, 1.583, 13.06], [-8.795, -0.989, 13.06], [-7.539, 2.77, 13.06], [-12.565, 0.396, 13.06], [-11.308, 4.155, 13.06], [-15.078, -0.791, 13.06], [-13.821, 2.968, 13.06], [-17.591, -1.978, 13.06], [-16.334, 1.781, 13.06], [-0.628, 4.452, 11.044], [-19.475, -1.286, 11.044], [-18.219, 2.473, 11.044], [-3.141, 3.264, 11.044], [-1.885, 0.692, 11.044], [-5.654, 2.077, 11.044], [-4.398, -0.495, 11.044], [-9.424, 3.462, 11.044], [-8.167, 0.89, 11.044], [-6.911, 4.649, 11.044], [-11.936, 2.275, 11.044], [-10.68, -0.297, 11.044], [-14.45, 1.088, 11.044], [-13.193, -1.484, 11.044], [-16.962, -0.099, 11.044], [-15.706, 3.66, 11.044], [0.0, 0.0, 9.026], [-18.847, 0.594, 9.026], [-17.591, -1.978, 9.026], [-2.513, 5.144, 9.026], [-1.256, 2.572, 9.026], [-5.026, 3.957, 9.026], [-3.769, 1.385, 9.026], [-8.795, -0.989, 9.026], [-7.539, 2.77, 9.026], [-6.282, 0.198, 9.026], [-11.308, 4.155, 9.026], [-10.052, 1.583, 9.026], [-13.821, 2.968, 9.026], [-12.565, 0.396, 9.026], [-16.334, 1.781, 9.026], [-15.078, -0.791, 9.026], [-19.475, -1.286, 7.0], [-18.219, 2.473, 7.0], [-16.962, -0.099, 7.0], [-1.885, 0.692, 7.0], [-0.628, 4.452, 7.0], [-4.398, -0.495, 7.0], [-3.141, 3.264, 7.0], [-8.167, 0.89, 7.0], [-6.911, 4.649, 7.0], [-5.654, 2.077, 7.0], [-10.68, -0.297, 7.0], [-9.424, 3.462, 7.0], [-13.193, -1.484, 7.0], [-11.936, 2.275, 7.0], [-15.706, 3.66, 7.0], [-14.45, 1.088, 7.0]]}, "structure_after_dft": {"cell_A": [[-0.0, 6.331, 0.0], [-20.104, -3.165, 0.0], [0.0, 0.0, 30.712]], "symbols": ["Sn", "S", "S", "Sn", "S", "S", "Sn", "S", "S", "Sn", "S", "S", "Sn", "S", "S", "Sn", "S", "S", "Sn", "S", "S", "Sn", "S", "S", "Sn", "S", "S", "Sn", "S", "S", "Sn", "S", "S", "Al", "Al", "Al", "Al", "Al", "Al", "Al", "Al", "Al", "Al", "Al", "Al", "Al", "Al", "Al", "Al", "Al", "Al", "Al", "Al", "Al", "Al", "Al", "Al", "Al", "Al", "Al", "Al", "Al", "Al", "Al", "Al", "Al", "Al", "Al", "Al", "Al", "Al", "Al", "Al", "Al", "Al", "Al", "Al", "Al", "Al", "Al", "Al", "Al", "Al", "Al", "Al", "Al", "Al", "Al", "Al", "Al", "Al", "Al", "Al", "Al", "Al", "Al", "Al", "Al", "Al", "Al", "Al", "Al", "Al", "Al", "Al", "Al", "Al", "Al", "Al", "Al", "Al", "Al", "Al", "Al", "Al", "Al", "Al", "Al", "Al", "Al", "Al", "Al", "Al", "Al", "Al", "Al", "Al", "Al", "Al"], "positions_A": [[-18.53, 5.25, 21.947], [-18.502, 7.386, 23.412], [-16.775, 6.25, 18.434], [-14.86, 5.334, 21.974], [-14.921, 7.423, 23.494], [-13.412, 6.588, 18.576], [-16.688, 8.453, 21.906], [-16.685, 10.557, 23.404], [-15.102, 9.673, 18.505], [-11.315, 5.432, 22.046], [-11.226, 7.52, 23.614], [-9.824, 6.68, 18.926], [-13.098, 8.529, 22.087], [-13.069, 10.646, 23.554], [-11.794, 9.74, 18.951], [-7.627, 5.508, 21.685], [-7.507, 7.588, 23.272], [-5.137, 5.676, 18.657], [-9.49, 8.638, 22.246], [-9.314, 10.796, 23.426], [-8.104, 10.079, 18.86], [-3.639, 5.371, 21.856], [-4.037, 7.51, 23.321], [-1.697, 6.004, 18.695], [-5.698, 8.485, 21.602], [-5.707, 10.673, 22.95], [-3.434, 8.99, 18.429], [-0.305, 5.3, 22.141], [-0.181, 7.429, 23.588], [1.699, 6.055, 18.461], [-2.009, 8.494, 22.127], [-2.117, 10.591, 23.629], [-0.057, 9.208, 18.751], [-1.858, 3.952, 19.762], [-1.422, 2.586, 16.923], [-0.149, -0.037, 17.013], [-4.892, 3.928, 17.034], [-3.437, 0.431, 17.446], [-7.438, 2.693, 16.941], [-6.361, 0.261, 16.95], [-11.25, 4.071, 16.835], [-9.834, 2.493, 19.502], [-8.815, -0.912, 17.103], [-13.44, 2.296, 17.39], [-11.487, 0.384, 17.357], [-16.355, 1.895, 17.093], [-14.888, -0.94, 17.197], [-18.834, 0.669, 17.082], [-17.612, -1.884, 16.934], [-1.885, 0.692, 15.051], [-0.628, 4.452, 15.051], [-19.475, -1.286, 15.051], [-4.398, -0.495, 15.051], [-3.141, 3.264, 15.051], [-6.911, 4.649, 15.051], [-5.654, 2.077, 15.051], [-10.68, -0.297, 15.051], [-9.424, 3.462, 15.051], [-8.167, 0.89, 15.051], [-13.193, -1.484, 15.051], [-11.936, 2.275, 15.051], [-15.706, 3.66, 15.051], [-14.45, 1.088, 15.051], [-18.219, 2.473, 15.051], [-16.962, -0.099, 15.051], [-1.256, 2.572, 13.064], [0.0, 0.0, 13.064], [-18.847, 0.594, 13.064], [-3.769, 1.385, 13.064], [-2.513, 5.144, 13.064], [-6.282, 0.198, 13.064], [-5.026, 3.957, 13.064], [-10.052, 1.583, 13.064], [-8.795, -0.989, 13.064], [-7.539, 2.77, 13.064], [-12.565, 0.396, 13.064], [-11.308, 4.155, 13.064], [-15.078, -0.791, 13.064], [-13.821, 2.968, 13.064], [-17.591, -1.978, 13.064], [-16.334, 1.781, 13.064], [-0.628, 4.452, 11.077], [-19.475, -1.286, 11.077], [-18.219, 2.473, 11.077], [-3.141, 3.264, 11.077], [-1.885, 0.692, 11.077], [-5.654, 2.077, 11.077], [-4.398, -0.495, 11.077], [-9.424, 3.462, 11.077], [-8.167, 0.89, 11.077], [-6.911, 4.649, 11.077], [-11.936, 2.275, 11.077], [-10.68, -0.297, 11.077], [-14.45, 1.088, 11.077], [-13.193, -1.484, 11.077], [-16.962, -0.099, 11.077], [-15.706, 3.66, 11.077], [0.0, 0.0, 9.069], [-18.847, 0.594, 9.069], [-17.591, -1.978, 9.069], [-2.513, 5.144, 9.069], [-1.256, 2.572, 9.069], [-5.026, 3.957, 9.069], [-3.769, 1.385, 9.069], [-8.795, -0.989, 9.069], [-7.539, 2.77, 9.069], [-6.282, 0.198, 9.069], [-11.308, 4.155, 9.069], [-10.052, 1.583, 9.069], [-13.821, 2.968, 9.069], [-12.565, 0.396, 9.069], [-16.334, 1.781, 9.069], [-15.078, -0.791, 9.069], [-19.475, -1.286, 7.055], [-18.219, 2.473, 7.055], [-16.962, -0.099, 7.055], [-1.885, 0.692, 7.055], [-0.628, 4.452, 7.055], [-4.398, -0.495, 7.055], [-3.141, 3.264, 7.055], [-8.167, 0.89, 7.055], [-6.911, 4.649, 7.055], [-5.654, 2.077, 7.055], [-10.68, -0.297, 7.055], [-9.424, 3.462, 7.055], [-13.193, -1.484, 7.055], [-11.936, 2.275, 7.055], [-15.706, 3.66, 7.055], [-14.45, 1.088, 7.055]]}}], "notes_on_the_results": {"notes": ["in the first cell, the contact's top atoms have rearranged, by up to 2.66 Å over the learned potential's relaxation and DFT's, while the slab's underside was held flat, so the barriers and the step in the vacuum level include any change that this makes in the contact", "in the second cell, the contact's top atoms have rearranged, by up to 2.63 Å over the learned potential's relaxation and DFT's, while the slab's underside was held flat, so the barriers and the step in the vacuum level include any change that this makes in the contact", "in the second cell, the atoms of the sheet's lowest plane differ in height by 0.5 Å, so the barriers are means over unlike places", "in the slab's own method the sheet's conduction edge lies at −0.19 eV from the Fermi level, so with 0.1 eV of smearing electrons enter that band and hold the Fermi level there; the electron barrier uses HSE06's edge with its spin–orbit shift, which lies at +0.23 eV from that one", "a bond in the sheet has changed by over 10%, so the barriers only say where the free sheet's edges would lie"]}, "run_times": ["starting structure from the learned potential PET-MAD, 2 runs (113 to 129 atoms): 143 to 194 s each on 16 vCPUs (AMD EPYC, Intel Xeon).", "r²SCAN+rVV10 relaxation in our DFT code, 2 runs (113 to 129 atoms): 310 to 692 s each on 60 vCPUs (AMD EPYC).", "r²SCAN+rVV10 single point in our DFT code, 2 runs (113 to 129 atoms): 111 to 123 s each on 60 vCPUs (AMD EPYC).", "r²SCAN+rVV10 single points on the whole and its two parts in our DFT code, 2 runs (113 to 129 atoms): 136 to 144 s each on 60 vCPUs (AMD EPYC)."]}